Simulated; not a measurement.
{"formula": "C13H17N3O4", "space_group": "P-1", "property": "electric field gradients and quadrupole couplings", "method": {"name": "r²SCAN+rVV10", "program": "dft", "known_error": "In our tests on 74 crystals, 83 quadrupole couplings of various elements lay typically 10% from the measured ones, and within 25% four times in five, though small ones can be far off."}, "notes": ["The gradients are for atoms at rest. Vzz is the tensor's principal value of largest size. A coupling is the size of eQVzz/h, for the isotope's tabulated quadrupole moment Q (Stone, IAEA, INDC(NDS)-0833, 2021). A site's number counts its element's sites in the structure's order.", "Our tests had no ²H, and no ¹⁴N in a molecule. Where water or a CH₃, NH₃ or NH₄ group turns, a measured coupling is an average, and can be far smaller."], "caution": "Some of these results are doubtful; see the notes after them.", "values": {"sites": {"C1": {"Vzz_1e21_V_per_m2": 4.58, "asymmetry": 0.52}, "C2": {"Vzz_1e21_V_per_m2": 1.2, "asymmetry": 0.7}, "C3": {"Vzz_1e21_V_per_m2": 3.29, "asymmetry": 0.29}, "C4": {"Vzz_1e21_V_per_m2": 2.72, "asymmetry": 0.67}, "C5": {"Vzz_1e21_V_per_m2": 3.96, "asymmetry": 0.37}, "C6": {"Vzz_1e21_V_per_m2": 3.97, "asymmetry": 0.1}, "C7": {"Vzz_1e21_V_per_m2": 3.55, "asymmetry": 0.22}, "C8": {"Vzz_1e21_V_per_m2": 3.86, "asymmetry": 0.3}, "C9": {"Vzz_1e21_V_per_m2": 1.97, "asymmetry": 0.17}, "C10": {"Vzz_1e21_V_per_m2": 1.87, "asymmetry": 0.7}, "C11": {"Vzz_1e21_V_per_m2": 3.68, "asymmetry": 0.43}, "C12": {"Vzz_1e21_V_per_m2": 2.19, "asymmetry": 0.33}, "C13": {"Vzz_1e21_V_per_m2": 2.12, "asymmetry": 0.19}, "H1": {"Vzz_1e21_V_per_m2": 2.63, "asymmetry": 0.08, "isotope": "2H", "quadrupole_coupling_size_MHz": 0.182, "highest_NQR_line_MHz": 0.14}, "H2": {"Vzz_1e21_V_per_m2": 2.6, "asymmetry": 0.07, "isotope": "2H", "quadrupole_coupling_size_MHz": 0.18, "highest_NQR_line_MHz": 0.138}, "H3": {"Vzz_1e21_V_per_m2": 2.69, "asymmetry": 0.07, "isotope": "2H", "quadrupole_coupling_size_MHz": 0.186, "highest_NQR_line_MHz": 0.143}, "H4": {"Vzz_1e21_V_per_m2": 2.72, "asymmetry": 0.07, "isotope": "2H", "quadrupole_coupling_size_MHz": 0.188, "highest_NQR_line_MHz": 0.144}, "H5": {"Vzz_1e21_V_per_m2": 2.68, "asymmetry": 0.03, "isotope": "2H", "quadrupole_coupling_size_MHz": 0.186, "highest_NQR_line_MHz": 0.14}, "H6": {"Vzz_1e21_V_per_m2": 2.6, "asymmetry": 0.09, "isotope": "2H", "quadrupole_coupling_size_MHz": 0.179, "highest_NQR_line_MHz": 0.139}, "H7": {"Vzz_1e21_V_per_m2": 2.72, "asymmetry": 0.05, "isotope": "2H", "quadrupole_coupling_size_MHz": 0.188, "highest_NQR_line_MHz": 0.143}, "H8": {"Vzz_1e21_V_per_m2": 2.69, "asymmetry": 0.07, "isotope": "2H", "quadrupole_coupling_size_MHz": 0.186, "highest_NQR_line_MHz": 0.143}, "H9": {"Vzz_1e21_V_per_m2": 2.69, "asymmetry": 0.05, "isotope": "2H", "quadrupole_coupling_size_MHz": 0.186, "highest_NQR_line_MHz": 0.142}, "H10": {"Vzz_1e21_V_per_m2": 2.68, "asymmetry": 0.05, "isotope": "2H", "quadrupole_coupling_size_MHz": 0.185, "highest_NQR_line_MHz": 0.141}, "H11": {"Vzz_1e21_V_per_m2": 2.7, "asymmetry": 0.08, "isotope": "2H", "quadrupole_coupling_size_MHz": 0.187, "highest_NQR_line_MHz": 0.144}, "H12": {"Vzz_1e21_V_per_m2": 2.84, "asymmetry": 0.09, "isotope": "2H", "quadrupole_coupling_size_MHz": 0.196, "highest_NQR_line_MHz": 0.152}, "H13": {"Vzz_1e21_V_per_m2": 2.77, "asymmetry": 0.04, "isotope": "2H", "quadrupole_coupling_size_MHz": 0.192, "highest_NQR_line_MHz": 0.146}, "H14": {"Vzz_1e21_V_per_m2": 2.95, "asymmetry": 0.06, "isotope": "2H", "quadrupole_coupling_size_MHz": 0.204, "highest_NQR_line_MHz": 0.156}, "H15": {"Vzz_1e21_V_per_m2": 2.5, "asymmetry": 0.05, "isotope": "2H", "quadrupole_coupling_size_MHz": 0.173, "highest_NQR_line_MHz": 0.132}, "H16": {"Vzz_1e21_V_per_m2": 2.53, "asymmetry": 0.04, "isotope": "2H", "quadrupole_coupling_size_MHz": 0.175, "highest_NQR_line_MHz": 0.133}, "H17": {"Vzz_1e21_V_per_m2": 2.55, "asymmetry": 0.05, "isotope": "2H", "quadrupole_coupling_size_MHz": 0.176, "highest_NQR_line_MHz": 0.134}, "O1": {"Vzz_1e21_V_per_m2": -21.8, "asymmetry": 0.77, "isotope": "17O", "quadrupole_coupling_size_MHz": 13.5, "highest_NQR_line_MHz": 3.71}, "O2": {"Vzz_1e21_V_per_m2": -18.8, "asymmetry": 0.84, "isotope": "17O", "quadrupole_coupling_size_MHz": 11.6, "highest_NQR_line_MHz": 3.15}, "O3": {"Vzz_1e21_V_per_m2": -15.3, "asymmetry": 0.31, "isotope": "17O", "quadrupole_coupling_size_MHz": 9.49, "highest_NQR_line_MHz": 2.8}, "O4": {"Vzz_1e21_V_per_m2": -20.9, "asymmetry": 0.88, "isotope": "17O", "quadrupole_coupling_size_MHz": 12.9, "highest_NQR_line_MHz": 3.49}, "N1": {"Vzz_1e21_V_per_m2": 3.06, "asymmetry": 0.82, "Vzz_axis": "at 82° to the line to its nearest atom, an H", "isotope": "14N", "quadrupole_coupling_size_MHz": 1.51, "highest_NQR_line_MHz": 1.44}, "N2": {"Vzz_1e21_V_per_m2": -11.2, "asymmetry": 0.06, "Vzz_axis": "at 72° to its shortest bond (to C)", "isotope": "14N", "quadrupole_coupling_size_MHz": 5.53, "highest_NQR_line_MHz": 4.23}, "N3": {"Vzz_1e21_V_per_m2": -2.27, "asymmetry": 0.56, "Vzz_axis": "at 60° to its shortest bond (to O)", "isotope": "14N", "quadrupole_coupling_size_MHz": 1.12, "highest_NQR_line_MHz": 0.998}}}, "structure": {"cell": {"a": 5.181, "b": 10.723, "c": 12.015, "alpha": 100, "beta": 99.22, "gamma": 102.85}, "sites": [["C", "2i", 0.0074, 0.1847, 0.4415], ["C", "2i", 0.0406, 0.7226, 0.4697], ["C", "2i", 0.0824, 0.0277, 0.6856], ["C", "2i", 0.1078, 0.4938, 0.6522], ["C", "2i", 0.1124, 0.5328, 0.2923], ["C", "2i", 0.1445, 0.4003, 0.5654], ["C", "2i", 0.1702, 0.3625, 0.9677], ["C", "2i", 0.195, 0.2198, 0.0917], ["C", "2i", 0.2633, 0.2744, 0.8784], ["C", "2i", 0.2689, 0.0504, 0.8034], ["C", "2i", 0.2747, 0.7533, 0.4167], ["C", "2i", 0.2942, 0.6527, 0.3251], ["C", "2i", 0.2982, 0.1313, 1.007], ["H", "2i", -0.0271, 0.1893, 0.0749], ["H", "2i", 0.0523, 0.6645, 0.048], ["H", "2i", 0.1278, 0.0083, 0.3077], ["H", "2i", 0.1031, 0.1188, 0.6553], ["H", "2i", 0.1352, 0.4579, 0.2241], ["H", "2i", 0.185, 0.2128, 0.4052], ["H", "2i", 0.1713, 0.2831, 0.7926], ["H", "2i", 0.241, 0.4648, 0.9623], ["H", "2i", 0.2366, 0.0304, 0.0175], ["H", "2i", 0.2523, 0.9564, 0.8289], ["H", "2i", 0.2756, 0.2172, 0.1805], ["H", "2i", 0.3115, 0.9624, 0.5634], ["H", "2i", 0.3136, 0.4229, 0.5232], ["H", "2i", 0.464, 0.6746, 0.2836], ["H", "2i", 0.482, 0.0881, 0.7973], ["H", "2i", 0.4857, 0.309, 0.8902], ["H", "2i", 0.5218, 0.1625, 0.0264], ["O", "2i", 0.2322, 0.7084, 0.7493], ["O", "2i", 0.2776, 0.3527, 0.0814], ["O", "2i", 0.4485, 0.862, 0.4494], ["O", "2i", 0.4873, 0.643, 0.637], ["N", "2i", 0.1445, 0.9339, 0.5982], ["N", "2i", 0.1862, 0.1382, 0.8894], ["N", "2i", 0.2865, 0.6217, 0.6819]], "relaxed_in": "r²SCAN+rVV10", "starting_structure": "a measured one from the Crystallography Open Database"}, "ground_state": {"method": "r²SCAN+rVV10", "program": "dft", "energy_above_hull_meV_per_atom": 290, "magnetic_order": "none"}, "notes_on_the_results": {"notes": ["By Löwdin's projections, N1's p orbital along the axis of Vzz holds 1.19 electrons, and the two across it 1.38 each on average; N2's p orbital along the axis of Vzz holds 1.69 electrons, and the two across it 1.13 each on average; N3's p orbital along the axis of Vzz holds 1.13 electrons, and the two across it 1.07 each on average. These counts move charge from anions to cations, so they compare only between sites with like neighbours, and to about 0.03 electron. In our tests such counts followed large changes of a gradient, but not always those of about 10%.", "Where the asymmetry is near 1, Vzz's sign and axis say little.", "The remaining notes are on the crystal's structure and ground state.", "Its volume ends 7% smaller than in the measured structure from which it began. The calculation leaves out thermal and zero-point expansion.", "In our tests on crystals of molecules, so narrow a gap in r²SCAN+rVV10 was typically 25 to 40% narrower than HSE06's, which may itself be too narrow."]}, "run_times": {"this_property": ["r²SCAN+rVV10 single point with electric field gradients (74 atoms, 72 k-points): 48 s on 16 vCPUs (Intel Xeon).", "r²SCAN+rVV10 single point (74 atoms, 72 k-points): 1.9 min on 16 vCPUs (Intel Xeon).", "Together these used 43 vCPU-minutes."]}}